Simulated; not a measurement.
{"material": "amorphous Ta₀.₆Si₀.₄O₁.₄N₀.₆ on 4H-SiC", "family": "amorphous insulators on GaN and silicon carbide", "design": {"channel": "4H-SiC", "host": "Ta", "guest": "Si", "share": 0.4, "nitrogen": 0.3}, "what": "one cell of amorphous Ta₀.₆Si₀.₄O₁.₄N₀.₆", "formula": "Ta21N21O49Si14", "method": "Quenched from the melt with the learned potential PET-MAD, which also gave the vibrations, and relaxed with its cell in r²SCAN (our DFT code). The gap with vibrations is from one snapshot, so its difference from the gap at rest is noisy. A gap is at Γ. It passes over one filled level for every 20 anions, and up to as many empty ones that are spread over fewer than ten atoms. The optical permittivity is from r²SCAN in VASP.", "check_against_measurements": {"summary": "Barriers for holes were compared with 18 photoemission values from three groups, mostly of simple oxides on GaN. A change of insulator within one group's values was 0.63 eV off, against 1.03 eV for predicting no change, but among the metal oxides alone it was hardly better than predicting no change. Barriers for electrons failed the same check (1.6 eV off, no better than no change), and oxynitrides, the interface's own dipole and the other properties are unchecked.", "properties": {"barrier for holes": {"bar": "missed, with an error in a change of 0.63 eV, where 0.5 was allowed and predicting no change gives 1.03", "least_change_taken_as_resolved": "0.65 eV"}}, "failed": {"barrier for electrons": "an error in a change of 1.63 eV, against a bar of 0.50 and 1.60 for predicting no change"}}, "known_limit": "Against 12 measured cases on GaN and SiC, ten of this method's conduction edges were within about 0.8 eV, as often high as low. MgO's was about 3 eV too low, and that of an oxide of Al and Ti 1.5 eV too high. So a change in the barrier for electrons between insulators was no better than predicting none.", "caveats": ["By our own rule, a cell is partly crystallised if its cations' strongest Bragg peak is over half a perfect crystal's. Glassy ones have 0.15 to 0.4 of it, and some lie between.", "The hybrid's gaps of these glasses can miss those of real films by about 2 eV either way. Silica's is 9.9 eV against a measured 8.9 (Afanas'ev and Stesmans, 2000), and MgO's barriers on GaN are 2.3 eV for holes and 0.1 for electrons, against a measured 1.2 and 2.8 (Supardan and colleagues, 2019)."], "quench_ps": 13.8, "partly_crystallised": false, "density_g_cm3": 6.092, "optical_permittivity_zz": 4.211, "gap_ev": {"r2scan": 3.368, "hse06": 3.898, "dielectric_dependent_pbe0": 4.551, "dielectric_dependent_pbe0_with_vibrations": 4.247}, "cations": {"Si": {"anions_around": 4.0, "median_bond_angstrom": 1.644}, "Ta": {"anions_around": 5.667, "median_bond_angstrom": 1.992}}, "largest_force_left_ev_angstrom": 0.055, "structure_from_learned_potential": {"lattice_angstrom": [[11.294, 0.0, 0.0], [0.0, 11.294, 0.0], [0.0, 0.0, 11.294]], "sites_fractional": [["O", 0.4389, 0.401, 0.967], ["Si", 0.4879, 0.0165, 0.6187], ["Ta", 0.1027, 0.2573, 0.034], ["O", 0.4279, 0.634, 0.9945], ["Si", 0.1482, 0.7905, 0.4556], ["N", 0.907, 0.5883, 0.9935], ["N", 0.0266, 0.8098, 0.3555], ["Si", 0.5695, 0.5463, 0.4681], ["O", 0.6407, 0.7607, 0.0624], ["O", 0.2722, 0.4687, 0.6195], ["Ta", 0.0798, 0.8803, 0.7485], ["N", 0.1382, 0.9594, 0.1952], ["O", 0.7498, 0.305, 0.0536], ["Ta", 0.8419, 0.424, 0.9762], ["O", 0.2992, 0.2674, 0.2184], ["O", 0.0196, 0.0682, 0.4094], ["O", 0.6216, 0.5066, 0.1079], ["O", 0.2681, 0.5688, 0.8447], ["O", 0.8302, 0.1513, 0.7861], ["Ta", 0.5867, 0.6292, 0.9728], ["N", 0.8364, 0.8866, 0.1909], ["O", 0.953, 0.2925, 0.6315], ["Ta", 0.3015, 0.506, 0.9973], ["O", 0.8988, 0.3639, 0.8377], ["O", 0.4063, 0.0388, 0.2347], ["N", 0.5766, 0.8924, 0.632], ["O", 0.8172, 0.7826, 0.8904], ["Ta", 0.9768, 0.1994, 0.3173], ["O", 0.7984, 0.7921, 0.3756], ["N", 0.6039, 0.6784, 0.8086], ["O", 0.25, 0.8142, 0.7745], ["Ta", 0.2428, 0.0947, 0.1926], ["Ta", 0.0933, 0.3647, 0.5543], ["Ta", 0.6649, 0.4923, 0.73], ["N", 0.0695, 0.5103, 0.6612], ["O", 0.2356, 0.1341, 0.0355], ["O", 0.6456, 0.9996, 0.1665], ["O", 0.7942, 0.7957, 0.6433], ["Ta", 0.5438, 0.0463, 0.3221], ["O", 0.151, 0.5742, 0.0341], ["Ta", 0.1066, 0.7996, 0.1738], ["O", 0.9487, 0.9594, 0.8254], ["O", 0.5591, 0.1756, 0.9424], ["N", 0.0231, 0.6215, 0.2118], ["N", 0.6649, 0.4657, 0.9064], ["O", 0.1709, 0.2234, 0.5973], ["Ta", 0.898, 0.9496, 0.3543], ["Si", 0.3883, 0.5405, 0.5802], ["N", 0.5937, 0.8875, 0.3593], ["O", 0.8223, 0.0561, 0.0051], ["Ta", 0.209, 0.0592, 0.5434], ["Si", 0.6267, 0.562, 0.2394], ["N", 0.9886, 0.3922, 0.0775], ["O", 0.2129, 0.3624, 0.9703], ["Ta", 0.678, 0.8104, 0.2252], ["Ta", 0.3573, 0.6486, 0.2745], ["O", 0.3494, 0.6691, 0.6306], ["Si", 0.9026, 0.0793, 0.8874], ["O", 0.0083, 0.1669, 0.9324], ["O", 0.4159, 0.9859, 0.8764], ["Ta", 0.693, 0.8184, 0.7828], ["Ta", 0.9484, 0.6278, 0.633], ["O", 0.49, 0.064, 0.4828], ["N", 0.5326, 0.4957, 0.6065], ["N", 0.6183, 0.4581, 0.3515], ["Ta", 0.2006, 0.6292, 0.7064], ["Si", 0.3043, 0.9518, 0.7923], ["O", 0.332, 0.5193, 0.18], ["N", 0.3373, 0.0087, 0.6521], ["Si", 0.8503, 0.2812, 0.7266], ["O", 0.5329, 0.3089, 0.176], ["O", 0.5386, 0.1082, 0.7193], ["Ta", 0.5802, 0.3282, 0.0173], ["Si", 0.2964, 0.2863, 0.3582], ["O", 0.27, 0.7534, 0.1738], ["Si", 0.5403, 0.0611, 0.8559], ["Si", 0.0224, 0.541, 0.0865], ["Si", 0.9433, 0.7201, 0.927], ["N", 0.8494, 0.1019, 0.254], ["N", 0.5276, 0.676, 0.2541], ["N", 0.0242, 0.7145, 0.798], ["O", 0.0775, 0.993, 0.6197], ["Si", 0.5541, 0.321, 0.3186], ["O", 0.2061, 0.377, 0.4194], ["N", 0.0994, 0.7549, 0.5964], ["Ta", 0.682, 0.8359, 0.5125], ["N", 0.8043, 0.5644, 0.6969], ["N", 0.9331, 0.5826, 0.4699], ["O", 0.4224, 0.5654, 0.4359], ["O", 0.7544, 0.6349, 0.2411], ["Si", 0.79, 0.0222, 0.1389], ["O", 0.1762, 0.9987, 0.8357], ["O", 0.0247, 0.7957, 0.0241], ["O", 0.6246, 0.1972, 0.3418], ["O", 0.7928, 0.9762, 0.4798], ["O", 0.7202, 0.3328, 0.694], ["O", 0.433, 0.3159, 0.3968], ["O", 0.9852, 0.3322, 0.4174], ["Ta", 0.9135, 0.6633, 0.3317], ["O", 0.6416, 0.9583, 0.8656], ["O", 0.6392, 0.6698, 0.4841], ["O", 0.2564, 0.1469, 0.3946], ["O", 0.2368, 0.6927, 0.3949], ["O", 0.2192, 0.9163, 0.4507], ["N", 0.0892, 0.2004, 0.1975]]}, "structure_after_r2scan": {"lattice_angstrom": [[11.208, -0.01, -0.133], [-0.01, 11.168, -0.224], [-0.133, -0.224, 11.485]], "sites_fractional": [["O", 0.4445, 0.4079, 0.959], ["Si", 0.4886, 0.0169, 0.6185], ["Ta", 0.1042, 0.2552, 0.0393], ["O", 0.4229, 0.6424, 0.9949], ["Si", 0.1482, 0.7859, 0.4571], ["N", 0.9136, 0.589, 0.9862], ["N", 0.0263, 0.8088, 0.3584], ["Si", 0.5751, 0.5499, 0.4659], ["O", 0.6438, 0.7539, 0.0624], ["O", 0.2816, 0.479, 0.6174], ["Ta", 0.0775, 0.8842, 0.7438], ["N", 0.1263, 0.9621, 0.2031], ["O", 0.7527, 0.3143, 0.053], ["Ta", 0.8453, 0.4246, 0.9676], ["O", 0.298, 0.2628, 0.2267], ["O", 0.0238, 0.0736, 0.4098], ["O", 0.6086, 0.5063, 0.1064], ["O", 0.2606, 0.565, 0.8436], ["O", 0.8223, 0.1466, 0.7911], ["Ta", 0.5829, 0.6261, 0.9696], ["N", 0.8403, 0.8823, 0.1914], ["O", 0.9446, 0.277, 0.6282], ["Ta", 0.3025, 0.5093, 0.9949], ["O", 0.9023, 0.3598, 0.8317], ["O", 0.4014, 0.0288, 0.2389], ["N", 0.5813, 0.8941, 0.6271], ["O", 0.8189, 0.781, 0.8893], ["Ta", 0.9753, 0.1997, 0.3167], ["O", 0.7975, 0.7933, 0.3696], ["N", 0.6005, 0.6758, 0.8084], ["O", 0.2474, 0.8169, 0.7767], ["Ta", 0.2397, 0.0911, 0.197], ["Ta", 0.0791, 0.358, 0.553], ["Ta", 0.6674, 0.4919, 0.7302], ["N", 0.0702, 0.5064, 0.6545], ["O", 0.2312, 0.1247, 0.0426], ["O", 0.6445, 0.9905, 0.1687], ["O", 0.7998, 0.7952, 0.6447], ["Ta", 0.54, 0.0464, 0.3283], ["O", 0.1548, 0.5815, 0.0378], ["Ta", 0.102, 0.7994, 0.1764], ["O", 0.9457, 0.9578, 0.8247], ["O", 0.5639, 0.1757, 0.9443], ["N", 0.0212, 0.6241, 0.2098], ["N", 0.671, 0.4676, 0.9055], ["O", 0.169, 0.2235, 0.5985], ["Ta", 0.9032, 0.9482, 0.3537], ["Si", 0.3965, 0.5514, 0.579], ["N", 0.598, 0.8915, 0.3629], ["O", 0.8194, 0.049, 0.0079], ["Ta", 0.2075, 0.0591, 0.5434], ["Si", 0.6242, 0.5619, 0.2372], ["N", 0.9922, 0.3943, 0.0728], ["O", 0.2188, 0.3592, 0.9808], ["Ta", 0.675, 0.8111, 0.2269], ["Ta", 0.3568, 0.6519, 0.2776], ["O", 0.3575, 0.6796, 0.6373], ["Si", 0.8958, 0.0766, 0.8919], ["O", 0.0029, 0.1652, 0.9383], ["O", 0.4163, 0.9899, 0.8745], ["Ta", 0.695, 0.8131, 0.7812], ["Ta", 0.9493, 0.6272, 0.6308], ["O", 0.4892, 0.0667, 0.4865], ["N", 0.5406, 0.5016, 0.601], ["N", 0.6169, 0.4605, 0.3466], ["Ta", 0.2074, 0.6299, 0.7044], ["Si", 0.3042, 0.9566, 0.7882], ["O", 0.3353, 0.5214, 0.1785], ["N", 0.3378, 0.0078, 0.6512], ["Si", 0.8457, 0.2719, 0.7254], ["O", 0.5312, 0.3057, 0.1736], ["O", 0.5398, 0.1097, 0.7223], ["Ta", 0.5819, 0.3316, 0.0206], ["Si", 0.2935, 0.2839, 0.3652], ["O", 0.2693, 0.7596, 0.1848], ["Si", 0.5425, 0.0615, 0.8543], ["Si", 0.0252, 0.5438, 0.0836], ["Si", 0.9486, 0.7199, 0.9222], ["N", 0.847, 0.1023, 0.2543], ["N", 0.5297, 0.6809, 0.2563], ["N", 0.0252, 0.716, 0.7924], ["O", 0.0758, 0.9906, 0.6153], ["Si", 0.5501, 0.3221, 0.3155], ["O", 0.1957, 0.37, 0.4243], ["N", 0.099, 0.7519, 0.595], ["Ta", 0.6928, 0.8406, 0.5149], ["N", 0.8068, 0.5635, 0.6977], ["N", 0.9281, 0.5845, 0.4673], ["O", 0.4265, 0.5746, 0.4371], ["O", 0.7558, 0.6277, 0.2368], ["Si", 0.7896, 0.0161, 0.1399], ["O", 0.1758, 0.0095, 0.8255], ["O", 0.0297, 0.7971, 0.0218], ["O", 0.6217, 0.1993, 0.3428], ["O", 0.8064, 0.9766, 0.4838], ["O", 0.7165, 0.3283, 0.6923], ["O", 0.4323, 0.3214, 0.3974], ["O", 0.9676, 0.3358, 0.4188], ["Ta", 0.9116, 0.6611, 0.3304], ["O", 0.6416, 0.9548, 0.8623], ["O", 0.6487, 0.6727, 0.4811], ["O", 0.2586, 0.1434, 0.3993], ["O", 0.2326, 0.6833, 0.3966], ["O", 0.222, 0.9114, 0.4518], ["N", 0.0857, 0.2059, 0.1991]]}, "run_times": ["r²SCAN and HSE06 on the channel's crystal in our DFT code (8 atoms): 8 s on 16 vCPUs (Intel Xeon).", "melt, quench and vibrations of the glass with PET-MAD, 6 runs (105 atoms): 1,956 to 2,543 s each on 4 vCPUs (AMD EPYC).", "r²SCAN relaxation of the glass in our DFT code, 6 runs (105 atoms): 209 to 774 s each on 16 vCPUs (Intel Xeon).", "levels of the glass in our DFT code, once with HSE06 and twice with dielectric-dependent PBE0, 6 runs (105 atoms): 257 to 499 s each on 16 vCPUs (Intel Xeon).", "melt and quench of the insulator on the channel with PET-MAD, 10 runs (283 atoms): 594 to 4,422 s each on 16 vCPUs (AMD EPYC, Intel Xeon).", "r²SCAN relaxation of the stack in our DFT code, 10 runs (379 atoms): 228 to 555 s each on 16 vCPUs (Intel Xeon)."]}